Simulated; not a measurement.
{"formula": "Rh2MnSn", "space_group": "Fm-3m", "property": "magnetic ground state among collinear orders", "method": {"name": "r²SCAN", "program": "dft", "known_error": "On metals of V to Ni other than oxides and halides in our tests, it told rightly whether a magnet has a net moment or is an antiferromagnet in 82 of 96, made strong magnets' net moments 14% too large on average, and gave moments to 13 of 22 that have no magnetic order. Its competing phases and elements may have used any of our builds. Put on one zero, their energies agreed within 0.13 meV per atom in nine of ten, but about one magnetic run in fifty ended in another state."}, "notes": ["The moments are spins alone, and a site's is that within a sphere whose radius is about 0.4 of its atom's shortest bond.", "The values with spin–orbit coupling rest on a further run, with no atom moved and the spins started along c. All the others leave it out.", "The polarisation is averaged over about 0.1 eV.", "Moments that are too large can reverse the polarisation's sign, as they do in iron.", "In our tests r²SCAN made most magnetic metals' net moments too large, a few by over half. A weak moment can be several times too large, and even a large one may not be real."], "caution": "Some of these results are doubtful; see the notes after them.", "values": {"magnetic_order": "ferromagnetic", "kind_of_order_is_decided_in_this_method": true, "net_moment_μB_per_formula_unit": 5.03, "magnetisation_T": 0.96, "site_moments_μB": {"Rh": 0.52, "Mn": 4.01}, "spin_polarisation_at_fermi_level_percent": 64, "with_spin_orbit": {"sizes_of_spin_moments_μB": {"Rh": 0.51, "Mn": 4.01}, "net_spin_moment_μB_per_formula_unit": 5.02}, "without_it_on_the_same_k_points": {"sizes_of_spin_moments_μB": {"Rh": 0.52, "Mn": 4.01}, "net_spin_moment_μB_per_formula_unit": 5.03}, "list_of_orders": [{"order": "parallel spins", "energy_meV_per_magnetic_atom": 0}, {"order": "spins opposed in 1/4 of the Mn–Mn pairs at 4.42 Å and half at 6.25 Å", "energy_meV_per_magnetic_atom": 88}, {"order": "spins opposed in 2/3 of the Mn–Mn pairs at 4.42 Å and 1/3 at 6.25 Å", "energy_meV_per_magnetic_atom": 121}, {"order": "spins opposed in 2/3 of the Mn–Mn pairs at 4.42 Å and none at 6.25 Å", "energy_meV_per_magnetic_atom": 133}]}, "measured": ["The measured magnetic order is ferromagnetic (quoted by Benichou et al., Revista Mexicana de Física, 2022).", "A real order can be non-collinear, or repeat over a longer distance than any of the few arrangements that are calculated.", "Measured: saturation moment per atom 0.775 μB (Heusler, 5 K).", "Measured: saturation moment per atom 0.775 μB (L2_1)."], "structure": {"cell": {"a": 6.253}, "sites": [["Rh", "8c", 0.25, 0.25, 0.25], ["Mn", "4a", 0, 0, 0], ["Sn", "4b", 0.5, 0.5, 0.5]], "relaxed_in": "r²SCAN", "starting_structure": "a calculated one from the Alexandria database"}, "ground_state": {"method": "r²SCAN", "program": "dft", "energy_above_hull_meV_per_atom": 0}, "notes_on_the_results": {"notes": ["By their coarse meshes of k-points, the list's energies can be several meV off.", "The crystal's relaxation began in space group I4/mmm with 4 atoms in the primitive cell, and ended within 0.03 Å of the higher symmetry of space group Fm-3m.", "This is the lowest state found from six collinear starts. The list's distances and energies, per Mn, are from rougher runs with fewer k-points, on the structure relaxed from parallel spins. With the two compared states relaxed and with the full k-points, the best other state (spins opposed in 2/3 of the pairs at 4.42 Å and none at 6.25 Å) lies 60 meV per Mn higher. The list leaves out further states, from +136 up.", "The best other state, which lay at +133 meV per Mn in the rougher runs, has relaxed into a structure that differs from the ground state's by a strain of up to 7.5%. A start with parallel spins that is relaxed from there reaches no clearly lower form."]}}